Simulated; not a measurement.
{"formula": "Ti6AgBi", "space_group": "Amm2", "property": "plasma frequency and Fermi velocity", "method": {"name": "r²SCAN", "program": "The DFT code and BoltzTraP2 26.3.1", "known_error": "In our tests on 28 metals, its plasma frequencies missed the measured ones by 13% in the median and were mostly too high, most of all in the magnets Fe and FeSn, at 1.7 and 2.6 times the measured."}, "notes": ["BoltzTraP2 interpolated the bands from 332 irreducible k-points. The sums over the Fermi surface are at 300 K, without spin–orbit coupling. The plasma frequency is Drude's, unscreened. All electrons are taken to have one mean free path λ, which isn't calculated. Correlations that make electrons heavier are left out.", "These are the figures of the magnetic order that is given, and can change much with that order.", "The remaining notes are on the crystal's structure and ground state.", "r²SCAN can give a metal moments that are too large, or that the real one lacks, and can choose the wrong order."], "values": {"plasma_frequency_eV": 1.44, "rms_fermi_velocity_1e5_m_per_s": 1.4, "resistivity_times_mean_free_path_1e-16_ohm_m2": 35.6, "lowest_plasma_frequency_eV": 1.19, "highest_plasma_frequency_eV": 1.57, "resistivity_times_mean_free_path_along_best_axis_1e-16_ohm_m2": 29.7, "resistivity_times_mean_free_path_along_worst_axis_1e-16_ohm_m2": 49.2}, "structure": {"cell": {"a": 4.767, "b": 6.198, "c": 9.823}, "sites": [["Ti", "2a", 0, 0, 0], ["Ti", "2b", 0.5, 0, 0.2669], ["Ti", "4d", 0, 0.2427, 0.7313], ["Ti", "4e", 0.5, 0.2273, 0.5462], ["Ag", "2a", 0, 0, 0.4696], ["Bi", "2b", 0.5, 0, 0.8073]], "relaxed_in": "r²SCAN", "starting_structure": "a calculated one from the Alexandria database"}, "ground_state": {"method": "r²SCAN", "program": "dft", "energy_above_hull_meV_per_atom": 56, "magnetic_order": "antiferromagnetic"}, "notes_on_the_results": {"notes": ["The plasma frequency is 1.57 eV along b, 1.52 along a and 1.19 along c, with a root mean square of 1.44. On their own k-mesh, these sums have 0.74 states per eV and atom at the Fermi level.", "The resistivity times λ is 29.7 × 10⁻¹⁶ Ω m² along b, 32.9 along a and 49.2 along c, with a harmonic mean of 35.6.", "The remaining notes are on the crystal's structure and ground state.", "Against the structure on which the magnetic orders were first compared, the lowest one's relaxation shifts atoms by up to 0.11 Å."]}, "run_times": {"this_property": ["r²SCAN single point with band energies, 5 runs (16 atoms, 320 k-points, spin-polarised): from 57 s (bands at 60 k-points) to 4.4 min (bands at 320 k-points) on 16 vCPUs, summing to 12 min.", "BoltzTraP2, band interpolation and Boltzmann transport, 3 runs (16 atoms, 18 bands): from 7 s (60 irreducible k-points) to 7 s (332 irreducible k-points) on 4 vCPUs (Intel Xeon), summing to 21 s.", "Together these used 3.3 vCPU-hours."]}}